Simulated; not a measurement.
{"formula": "YNiC2", "space_group": "Amm2", "property": "sound speeds, the Debye temperature, and rough estimates of the thermal conductivity", "method": {"name": "Christoffel's equation for sound, starting from the crystal as relaxed in rev-vdW-DF2", "program": "VASP 6.6.1", "run_in": "rev-vdW-DF2", "by_quantity": ["Debye temperature, longitudinal speed of sound, transverse speed of sound: rev-vdW-DF2, from the elastic constants"], "in_general": "The elastic constants, from strained cells in the ground state's own method, give the speeds and the Debye temperature. Cahill's model gives the conductivity of a glass, and Slack's formula a rough one for the crystal, with no scattering calculated and the anharmonicity guessed from Poisson's ratio. In our test on 51 measured crystals, with r²SCAN's elastic constants, Slack's was typically off by a factor of 2.6, either way. The ground state's own program gives the stresses. Our own scripts fit the elastic constants to them, and apply the published formulas."}, "structure": {"cell": {"a": 3.576, "b": 4.501, "c": 5.991}, "sites": [["Y", "2a", 0, 0, 0], ["Ni", "2b", 0.5, 0, 0.389], ["C", "4e", 0.5, 0.1524, 0.6999]], "relaxed_in": "rev-vdW-DF2", "starting_structure": "a calculated one from the Materials Project"}, "values": {"longitudinal_sound_speed_of_a_polycrystal_in_km/s": 7.08, "shear_sound_speed_of_a_polycrystal_in_km/s": 4.12, "Debye_mean_of_the_sound_speeds_in_km/s": 4.53, "highest_sound_speed_in_any_direction_in_km/s": 8.21, "lowest_sound_speed_in_any_direction_in_km/s": 3.79, "acoustic_impedance_of_a_polycrystal_in_MRayl": 41.8, "Debye_temperature_from_the_elastic_constants_in_K": 589, "least_lattice_thermal_conductivity_at_300_K_by_Cahill's_model_in_W/(m_K)": 1.3, "lattice_thermal_conductivity_at_300_K_by_Slack's_formula_in_W/(m_K)": null}, "notes_on_the_results": {"notes": ["Sound, from the elastic constants by VASP's rev-vdW-DF2: in a polycrystal 7.08 km/s lengthwise and 4.12 in shear, from a bulk modulus of 162 GPa, a shear modulus of 100 GPa and a density of 5.91 g/cm³. Its acoustic impedance is 41.8 MRayl.", "The three waves' speeds in km/s are 6.00, 3.96 and 3.79 along a; 8.13, 4.69 and 3.79 along b; 7.41, 4.69 and 3.96 along c. Over all directions they range from 3.79 to 8.21.", "Debye temperature: 589 K, from a mean speed of 4.53 km/s, which is over the single crystal's directions and weights the slowest waves most.", "Cahill's model gives 1.30 W/(m K) at 300 K for the conductivity that its lattice would have as a glass, which is roughly the least that it could have.", "In rev-vdW-DF2 it is a metal, whose electrons carry and scatter heat, so Slack's estimate is left out."]}, "run_times": {"this_calculation": ["The learned potential PET-OMat, finite-difference Hessian to precondition DFT's relaxation, 6 runs (4 atoms): 9 to 17 s each on 4 vCPUs (Intel Xeon), summing to 70 s.", "VASP, rev-vdW-DF2 relaxation in a fixed cell for the elastic constants, 6 runs (4 atoms, 8,400 k-points): from 56 min (4 steps) to 3.1 h (9 steps) on 16 vCPUs, summing to 11 h.", "Together these used 171 vCPU-hours."]}}